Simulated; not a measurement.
{"formula": "Na2InBS4", "space_group": "I-4", "property": "refractive index and optical absorption", "method": {"name": "r²SCAN by independent particles, moved to HSE06's gap, without excitons, local fields, phonons or spin–orbit coupling", "program": "dft", "known_error": "In our tests on 54 crystals with direct gaps over 1.2 eV, it missed the refractive index measured below the gap by 3% on average, while Abbe numbers were about a quarter too high, and absorption near the edge was often only half the measured."}, "notes": ["The onsets share the error of HSE06's gap. In our tests on 150 semiconductors to which it gave 1 to 4 eV, HSE06 missed the measured gap by 0.3 eV on average, and was up to about 1 eV too narrow in ionic ones.", "The remaining notes are on the crystal's structure and ground state.", "The gap in r²SCAN is typically 20 to 30% too narrow, by our tests."], "structure": {"cell": {"a": 6.237, "c": 8.84}, "sites": [["Na", "2a", 0, 0, 0], ["Na", "2c", 0, 0.5, 0.25], ["In", "2b", 0, 0, 0.5], ["B", "2d", 0, 0.5, 0.75], ["S", "8g", 0.1755, 0.2976, 0.6376]], "relaxed_in": "r²SCAN", "starting_structure": "a calculated one from the Alexandria database"}, "values": {"refractive_index_at_long_wavelengths": 2.17, "electronic_permittivity": 4.7, "refractive_index_at_589_nm": 2.26, "refractive_index_at_589_nm_by_polarisation": {"across c": 2.28, "along c": 2.24}, "birefringence_at_long_wavelengths": 0.046, "birefringence_at_589_nm": 0.042, "abbe_number": 16, "onset_of_direct_absorption_at_1_per_μm_eV": 3.7, "onset_above_band_gap_eV": 0.1, "onset_of_direct_absorption_at_10_per_μm_eV": 4.33, "direct_absorption_at_589_nm_per_μm": 0, "efficiency_of_an_ideal_solar_cell_0.5_μm_thick_by_direct_absorption_percent": 0.6}, "ground_state": {"method": "r²SCAN", "program": "dft", "energy_above_hull_meV_per_atom": 73, "magnetic_order": "none"}, "notes_on_the_results": {"notes": ["Every transition is moved up by 0.51 eV, which makes the least direct gap 3.60 eV, as in HSE06. That is also its band gap.", "The transition across r²SCAN's least direct gap, at Γ, is allowed: its Kane energy 2|p|²/m is 2.69 eV, as a mean over polarisations (0.00 across c and 8.1 along c).", "Some polarisation reaches 1 per μm at 3.61 eV, and at 4.14 eV all of them do, a spread of 0.53 eV. By axis, it is first reached at 4.14 eV across c and 3.61 eV along c.", "Up to 11 eV, the mean ε₂, smoothed by 0.1 eV, has peaks of 6.5 at 4.6 eV, 6.2 at 5.8 eV, 7.5 at 6.4 eV and 7.3 at 7.4 eV."]}, "run_times": {"this_property": ["HSE06 single point with band energies (8 atoms, 3×3×3 k-mesh, bands at 5 k-points): 8 s on 16 vCPUs (Intel Xeon).", "r²SCAN single point with independent-particle optics (8 atoms, 5×5×5 k-mesh, 63 bands, k·p interpolation between the k-points): 28 s on 4 vCPUs (Intel Xeon).", "r²SCAN single point with independent-particle optics (8 atoms, 5×5×5 k-mesh, 1 k-point for the optics, 16 empty bands): 11 s on 4 vCPUs (Intel Xeon).", "Together these used 4.7 vCPU-minutes."]}}